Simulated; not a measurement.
{"formula": "Mg4Pd15Sn", "space_group": "P4/mmm", "property": "optical response and colour of a metal", "method": {"name": "r²SCAN", "program": "dft", "known_error": "In our tests on 21 metals, its reflectance near 633 nm missed the measured one by 4 percentage points in the median, but by 19 to 28 in copper, TiN and AuAl₂, and in an earlier test by 38 in VN."}, "notes": ["The spectrum is that of independent particles, without local fields or spin–orbit coupling. The free electrons' damping isn't calculated, but taken as 0.1 eV. The transitions between bands are smeared by 0.1 eV, and their lifetimes, which would smooth peaks and dips, are left out.", "A reflectance is a flat surface's at normal incidence, and the colour is that of its mirror reflection in daylight. They and ε are means over polarisations. The film is free-standing and has that mean ε, and the sunlight is AM1.5G. The sphere is far smaller than the wavelength, and a value for a range is a mean over photon energy. The dip is the lowest clear local minimum from 390 to 750 nm, and its place is only rough.", "The lowest plasmon is taken as the first energy at which ε₁ rises through zero with an ε₂ under 2, or under 5 if that zero is sharp."], "values": {"unscreened_plasma_energy_of_free_electrons_eV": 4.09, "least_unscreened_plasma_energy_over_polarisations_eV": 3.62, "polarisation_of_plasmon_and_onset": "across c", "lowest_plasmon_eV": null, "interband_onset_eV": null, "reflectance_percent": {"450 nm": 62, "550 nm": 60, "633 nm": 59, "650 nm": 59}, "permittivity_at_633_nm": {"ε1": -5.0, "ε2": 20}, "dip_in_reflectance": {"wavelength_nm": 620, "reflectance_percent": 59}, "interband_ε2": {"0.5 eV": 126, "0.75 eV": 56, "1 eV": 34, "1.25 eV": 22, "1.5 eV": 20, "2 eV": 19, "3 eV": 10, "5 eV": 4.9}, "plasmonic_quality_−ε1/ε2_at_633_nm": 0.26, "colour_CIELAB": {"L*": 82, "a*": 0, "b*": -2, "C*": 2}, "sunlight_absorbed_by_an_opaque_piece_percent": 33, "daylight_through_a_10_nm_film_percent": 23, "width_of_hyperbolic_range_eV": 0.0, "absorption_of_a_small_sphere_in_water_um2_per_um3": {"400 to 700 nm": 16, "700 to 1350 nm": 5.3}, "mean_interband_ε2_from_800_to_2500_nm": 44}, "structure": {"cell": {"a": 3.954, "c": 19.66}, "sites": [["Mg", "2g", 0, 0, 0.2021], ["Mg", "2g", 0, 0, 0.4004], ["Pd", "1c", 0.5, 0.5, 0], ["Pd", "2e", 0, 0.5, 0.5], ["Pd", "2h", 0.5, 0.5, 0.2028], ["Pd", "2h", 0.5, 0.5, 0.4012], ["Pd", "4i", 0, 0.5, 0.1022], ["Pd", "4i", 0, 0.5, 0.3018], ["Sn", "1a", 0, 0, 0]], "relaxed_in": "r²SCAN", "starting_structure": "a calculated one from the Alexandria database"}, "ground_state": {"method": "r²SCAN", "program": "dft", "energy_above_hull_meV_per_atom": 12, "magnetic_order": "none"}, "notes_on_the_results": {"notes": ["The free electrons' plasma energy is 4.09 eV (4.3 across c and 3.6 along c). The plasmon is given for light polarised across c, where the crystal conducts best. That polarisation's ε₁ first rises through zero at 7.24 eV, but with an ε₂ of 2.6 that is too damped to count as a plasmon. With such a loss a zero counts only if its width is under a fifth of its energy, and this one's width is 5.89 eV. That polarisation has no plasmon up to 24 eV.", "For light polarised across c, the ε₂ of the transitions between bands is already over 1 at 0.3 eV, the lowest energy that is looked at, so no onset is given.", "The absorption of a small sphere of it in water has no strong, clear peak between 0.5 and 5 eV, but rises to 103 μm² per μm³ by 5 eV. The sphere's plasmon needs ε₁ near −3.5 and a small ε₂."]}, "run_times": {"this_property": ["r²SCAN single point with independent-particle optics (20 atoms, 256 k-points, 128-point k-mesh for the optics, 333 bands, k·p interpolation between the k-points): 9.0 min on 4 vCPUs (AMD EPYC)."]}}